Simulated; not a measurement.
{"formula": "YNb2Co2", "space_group": "I4/mmm", "property": "optical response and colour of a metal", "method": {"name": "r²SCAN", "program": "dft", "known_error": "In our tests on 21 metals, its reflectance near 633 nm missed the measured one by 4 percentage points in the median, but by 19 to 28 in copper, TiN and AuAl₂, and in an earlier test by 38 in VN."}, "notes": ["The spectrum is that of independent particles, without local fields or spin–orbit coupling. The free electrons' damping isn't calculated, but taken as 0.1 eV. The transitions between bands are smeared by 0.1 eV, and their lifetimes, which would smooth peaks and dips, are left out.", "A reflectance is a flat surface's at normal incidence, and the colour is that of its mirror reflection in daylight. They and ε are means over polarisations. The film is free-standing and has that mean ε, and the sunlight is AM1.5G. The sphere is far smaller than the wavelength, and a value for a range is a mean over photon energy. The dip is the lowest clear local minimum from 390 to 750 nm, and its place is only rough.", "The lowest plasmon is taken as the first energy at which ε₁ rises through zero with an ε₂ under 2, or under 5 if that zero is sharp. The strongest peak of energy loss can lie far higher. Over 8 eV ε₁ often grazes zero, so the plasmon can be many eV wide, and another zero could have counted. Its energy hasn't been tested against measurement.", "The remaining notes are on the crystal's structure and ground state.", "r²SCAN puts the magnetic metals Cr, Fe and Co too low in energy beside many of their compounds, so one that has been made can seem unstable, most of all where that element is among its competing phases."], "values": {"unscreened_plasma_energy_of_free_electrons_eV": 4.51, "polarisation_of_plasmon_and_onset": "none, as they are those of the mean ε", "lowest_plasmon_eV": 14.35, "interband_onset_eV": null, "reflectance_percent": {"450 nm": 57, "550 nm": 52, "633 nm": 49, "650 nm": 49}, "permittivity_at_633_nm": {"ε1": 9.7, "ε2": 21}, "dip_in_reflectance": {"wavelength_nm": 630, "reflectance_percent": 49}, "interband_ε2": {"0.5 eV": 21, "0.75 eV": 26, "1 eV": 27, "1.25 eV": 23, "1.5 eV": 21, "2 eV": 20, "3 eV": 23, "5 eV": 11}, "colour_CIELAB": {"L*": 77, "a*": -2, "b*": -5, "C*": 5}, "sunlight_absorbed_by_an_opaque_piece_percent": 45, "daylight_through_a_10_nm_film_percent": 18, "width_of_hyperbolic_range_eV": 0.0, "absorption_of_a_small_sphere_in_water_um2_per_um3": {"400 to 700 nm": 9.3, "700 to 1350 nm": 5.2}, "mean_interband_ε2_from_800_to_2500_nm": 24}, "structure": {"cell": {"a": 4.264, "c": 9.778}, "sites": [["Y", "2a", 0, 0, 0], ["Nb", "4d", 0, 0.5, 0.25], ["Co", "4e", 0, 0, 0.3775]], "relaxed_in": "r²SCAN", "starting_structure": "a calculated one from the Alexandria database"}, "ground_state": {"method": "r²SCAN", "program": "dft", "energy_above_hull_meV_per_atom": 96, "magnetic_order": "none"}, "notes_on_the_results": {"notes": ["The mean ε₁ first rises through zero at 0.80 eV, but with an ε₂ of 31 that is too damped to count as a plasmon. The lowest zero that is sharp, or has little loss, is the plasmon at 14.35 eV.", "Up to 8 eV, the mean ε₂ of the transitions between bands has local peaks of 30 at 0.9 eV and 28 at 2.6 eV. It is already over 1 at 0.3 eV, the lowest energy that is looked at, so no onset is given. A clear window, in which it stays under 1 just above the plasmon, is looked for only where the plasmon lies under 5 eV.", "At 633 nm, depending on the polarisation, it reflects 46% across c and 55% along c, a contrast of 9 points.", "The absorption of a small sphere of it in water has no strong, clear peak between 0.5 and 5 eV, but rises to 50 μm² per μm³ by 5 eV. The sphere's plasmon needs ε₁ near −3.5 and a small ε₂.", "From 2.39 eV to 3.02 eV, ε₁ is negative for one polarisation and positive for another, and that is the widest of several such stretches. But to count as hyperbolic it has to be larger in size than ε₂ in both, and no such range is 0.05 eV wide. Within that stretch it comes nearest at 2.64 eV, where ε is 6.6 + 29i across c and −5.3 + 23i along c."]}, "run_times": {"this_property": ["r²SCAN single point with independent-particle optics (5 atoms, 600 k-points, 89 bands, k·p interpolation between the k-points): 59 s on 4 vCPUs (AMD EPYC)."]}}